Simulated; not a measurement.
{"formula": "Cr2NiIr2", "space_group": "C2/m", "property": "orbital make-up of the electronic states", "method": {"name": "r²SCAN, with Löwdin's projections of the states", "program": "our DFT code", "known_error": "In our tests on 61 crystals, our DFT code and VASP agreed within 0.05 eV on a centre and 1 point on a share nine times in ten, but another choice of orbitals often changes a share by 10 to 60% of itself, and typically moves a centre by 0.1 eV, or by 0.3 for an early metal's d and 0.7 for a metal's p."}, "notes": ["Our DFT code projects the states on free atoms' orbitals, made orthogonal by Löwdin's method, and our own script averages over energy, so counts and shares are approximate.", "A shell's centre is the mean energy of the middle 80% of its filled states, over all its element's atoms, and its marks are the means around their 10% and 90% points. Its count includes its share of the bonds, so a formally empty shell has one too.", "Energies are from the Fermi level, and states are counted down to −12 eV, or −17 for Cr 3d. A shell may have gaps between its marks, so its centre is a mean and needn't be a level. Weight in a distant band can pull a mark far out, and the centre too.", "Densities of states are of both spins, and are converged to about 5%, except beside narrow peaks and in dips. Those at the Fermi level are averaged over about 0.1 eV, so beside a steep edge they take in its tail.", "The rest of the states lies in shells that aren't named, such as most elements' outer s, or in no orbital, as between the atoms. Most metals' empty p shells aren't projected on, so their neighbours' counts and shares take in part of that weight.", "These states are calculated without spin–orbit coupling, which would split Ir 5d.", "The remaining notes are on the crystal's structure and ground state.", "r²SCAN puts the magnetic metals Cr, Fe and Co too low in energy beside many of their compounds, so one that has been made can seem unstable, most of all where that element is among its competing phases.", "r²SCAN can give a metal moments that are too large, or that the real one lacks, and can choose the wrong order."], "structure": {"cell": {"a": 8.244, "b": 3.72, "c": 5.898, "beta": 134.22}, "sites": [["Cr", "4i", 0.4074, 0, 0.6139], ["Ni", "2a", 0, 0, 0], ["Ir", "4i", 0.2039, 0, 0.7974]], "relaxed_in": "r²SCAN", "starting_structure": "a calculated one from the Alexandria database"}, "values": {"filled_shells": {"Cr 3d": {"electrons_per_atom": 5.0, "centre_eV": -2.36, "lower_mark_eV": -5.2, "upper_mark_eV": -0.6}, "Ni 3d": {"electrons_per_atom": 8.8, "centre_eV": -2.13, "lower_mark_eV": -4.3, "upper_mark_eV": -0.8}, "Ir 5d": {"electrons_per_atom": 7.9, "centre_eV": -3.68, "lower_mark_eV": -5.8, "upper_mark_eV": -1.0}}, "states_at_the_fermi_level_per_eV_per_atom": 0.74, "mean_states_per_eV_per_atom_in_ranges_from_the_fermi_level": {"−1.5 to 0 eV": 1.21, "−0.3 to 0 eV": 0.72, "0 to 0.3 eV": 0.98, "0 to 1.5 eV": 0.91}, "shares_at_the_fermi_level_percent": {"Cr 3d": 41, "Ir 5d": 33, "Ni 3d": 18, "the rest": 9}, "states_at_the_fermi_level_per_eV_per_atom_of_its_element": {"Cr 3d": 0.76, "Ni 3d": 0.65, "Ir 5d": 0.6}}, "ground_state": {"method": "r²SCAN", "program": "our DFT code", "energy_above_hull_meV_per_atom": 107, "magnetic_order": "antiferromagnetic"}, "notes_on_the_results": {"notes": ["Within 1.5 eV of the Fermi level the density of states, per eV and atom and averaged over about 0.1 eV, is highest (1.81) at −0.90 eV. Within 1.5 eV of the Fermi level it is lowest (0.47) at the upper end of that range."]}, "run_times": {"this_property": ["Our DFT code, r²SCAN single point with density of states (5 atoms, 11×11×11 k-mesh, 21×21×21 k-mesh for the density of states, spin-polarised): 2.3 min on 16 vCPUs (AMD EPYC)."]}}